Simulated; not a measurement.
{"formula": "Cu2Al2SeS3", "space_group": "C2", "property": "effective masses", "method": {"name": "r²SCAN without spin–orbit coupling or phonons, as the bare bands' conductivity masses, averaged over each edge's carriers at 300 K", "program": "The DFT code and BoltzTraP2 26.3.1", "known_error": "In our tests against HSE06 with spin–orbit coupling, r²SCAN's mean masses were 8% off for the electrons of 12 semiconductors and 13% off for the holes of nine, which were mostly too light."}, "notes": ["A carrier's mass is the harmonic mean over directions.", "The distance to the next band is the least at one k-point, among the states within 0.1 eV of the edge.", "The remaining notes are on the crystal's structure and ground state.", "r²SCAN puts Cu's and Ag's filled d levels too high, so such a compound's gap is typically 0.6 to 1.1 eV too narrow, and can close."], "values": {"electron_mass_mₑ": 0.28, "electron_masses_by_direction_mₑ": {"at 7° from the normal to the ab plane": 0.26, "along b": 0.28, "at 7° from a": 0.3}, "electron_density_of_states_mass_mₑ": 0.27, "effective_density_of_conduction_states_at_300_K_per_cm3": 3.4e+18, "conduction_bottom_at": "Γ", "distance_to_the_next_conduction_band_eV": 0.24, "hole_mass_mₑ": 1.2, "hole_masses_by_direction_mₑ": {"at 28° from the normal to the ab plane": 0.64, "along b": 1.6, "at 28° from a": 2.8}, "hole_density_of_states_mass_mₑ": 1.3, "effective_density_of_valence_states_at_300_K_per_cm3": 3.6e+19, "valence_top_at": "Γ", "distance_to_the_next_valence_band_eV": 0.11}, "structure": {"cell": {"a": 11.871, "b": 5.365, "c": 5.37, "beta": 116.58}, "sites": [["Cu", "4c", 0.1321, 0, 0.8675], ["Al", "4c", 0.1274, 0.5206, 0.3838], ["Se", "2a", 0, 0.2625, 0], ["S", "2b", 0, 0.7577, 0.5], ["S", "4c", 0.2501, 0.2653, 0.7412]], "relaxed_in": "r²SCAN", "starting_structure": "a calculated one from the Open Quantum Materials Database"}, "ground_state": {"method": "r²SCAN", "program": "dft", "energy_above_hull_meV_per_atom": 5, "magnetic_order": "none"}, "run_times": {"this_property": ["r²SCAN single point with band energies (8 atoms, 60 k-points, bands at 94 k-points): 11 s on 4 vCPUs (AMD EPYC).", "r²SCAN single point with band energies, 4 runs (8 atoms, 60 k-points): from 9 s (bands at 263 k-points) to 12 s (bands at 320 k-points) on 16 vCPUs (AMD EPYC), summing to 42 s.", "BoltzTraP2, band interpolation and Boltzmann transport (8 atoms, 5 bands, 621 irreducible k-points): 6 s on 4 vCPUs (AMD EPYC).", "Together these used 12 vCPU-minutes."]}}